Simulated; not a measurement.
{"formula": "LaAcH6", "space_group": "R-3m", "property": "electric field gradients and quadrupole couplings", "method": {"name": "r²SCAN", "program": "dft", "known_error": "In our tests on 74 crystals, 83 quadrupole couplings of various elements lay typically 10% from the measured ones, and within 25% four times in five, though small ones can be far off."}, "notes": ["The gradients are for atoms at rest. Vzz is the tensor's principal value of largest size. A coupling is the size of eQVzz/h, for the isotope's tabulated quadrupole moment Q (Stone, IAEA, INDC(NDS)-0833, 2021). A site's number counts its element's sites in the structure's order.", "We haven't compared a gradient at Ac with measurement, so the known error doesn't cover it.", "Our tests had no ²H.", "The values leave out spin–orbit coupling."], "values": {"sites": {"La": {"Vzz_1e21_V_per_m2": -0.45, "asymmetry": 0.0, "Vzz_axis": "along c (towards a neighbouring H)", "isotope": "139La", "quadrupole_coupling_size_MHz": 2.23, "highest_NQR_line_MHz": 0.478}, "Ac": {"Vzz_1e21_V_per_m2": -1.23, "asymmetry": 0.0}, "H1": {"Vzz_1e21_V_per_m2": 0.032, "asymmetry": 0.0, "isotope": "2H", "quadrupole_coupling_size_MHz": 0.0022, "highest_NQR_line_MHz": 0.0016}, "H2": {"Vzz_1e21_V_per_m2": 0.0}, "H3": {"Vzz_1e21_V_per_m2": -0.024, "asymmetry": 0.0, "isotope": "2H", "quadrupole_coupling_size_MHz": 0.0016, "highest_NQR_line_MHz": 0.0012}}}, "structure": {"cell": {"a": 4.028, "c": 19.736}, "sites": [["La", "3a", 0, 0, 0], ["Ac", "3b", 0, 0, 0.5], ["H", "6c", 0, 0, 0.1219], ["H", "6c", 0, 0, 0.2497], ["H", "6c", 0, 0, 0.3721]], "relaxed_in": "r²SCAN", "starting_structure": "a calculated one from the Alexandria database"}, "ground_state": {"method": "r²SCAN", "program": "dft", "energy_above_hull_meV_per_atom": 10, "magnetic_order": "none"}, "notes_on_the_results": {"notes": ["At H2, Vzz is under 0.005 in size, and is counted as zero.", "The remaining notes are on the crystal's structure and ground state.", "At its size, the gap in r²SCAN is typically 20 to 40% too narrow, by our tests, and can be under half the real one."]}, "run_times": {"this_property": ["r²SCAN single point with electric field gradients (8 atoms, 500 k-points): 12 s on 4 vCPUs (Intel Xeon)."]}}